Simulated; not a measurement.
{"formula": "PdPt6Cu", "space_group": "P4/mmm", "property": "electric field gradients and quadrupole couplings", "method": {"name": "r²SCAN", "program": "dft", "known_error": "In our tests on 74 crystals, 83 quadrupole couplings of various elements lay typically 10% from the measured ones, and within 25% four times in five, though small ones can be far off."}, "notes": ["Spin–orbit coupling is left out, which can move the gradients at and beside Pt. In our tests it moved some heavy elements' by next to nothing, and Bi's in Bi₂Se₃ by over half."], "caution": "Some of these results are doubtful; see the notes after them.", "structure": {"cell": {"a": 3.893, "c": 7.804}, "sites": [["Pd", "1a", 0, 0, 0], ["Pt", "1c", 0.5, 0.5, 0], ["Pt", "1d", 0.5, 0.5, 0.5], ["Pt", "4i", 0, 0.5, 0.2573], ["Cu", "1b", 0, 0, 0.5]], "relaxed_in": "r²SCAN", "starting_structure": "a calculated one from the Alexandria database"}, "values": {"sites": null}, "ground_state": {"method": "r²SCAN", "program": "dft", "energy_above_hull_meV_per_atom": 0, "magnetic_order": "none"}, "notes_on_the_results": {"notes": ["The gradients are for atoms at rest. Vzz is the tensor's principal value of largest size, in 10²¹ V/m², and η its asymmetry. A site's number counts its element's sites in the structure's order. None is given as a value, since a gradient at Pt didn't settle.", "The gradient at Pt1 didn't settle, since its Vzz of about −0.01 changes by 0.17 on a coarser mesh of k-points.", "At Pt2, Vzz = −2.59 along c and η = 0.", "At Pt3, Vzz = −1.29 at right angles to c and η = 0.62. A coarser mesh of k-points changes it by 9%.", "By Löwdin's projections, Pt2's d orbitals hold 8.94 electrons, and dxy + dx²−y² − (dxz + dyz)/2 − dz² is +0.12, with z along the axis of Vzz; Pt3's d orbitals hold 8.98 electrons, and dxy + dx²−y² − (dxz + dyz)/2 − dz² is −0.06, with z along the axis of Vzz. These counts move charge from anions to cations, so they compare only between sites with like neighbours, and to about 0.03 electron. A positive imbalance makes Vzz more positive, but uneven p orbitals, which aren't counted, often outweigh it.", "Vzz at other sites: Pd −3.27, Cu +0.46.", "At another element's site that isn't called unsure, a coarser mesh of k-points may change the gradient by up to a quarter, or by 0.04 × 10²¹ V/m² where it is small."]}, "run_times": {"this_property": ["r²SCAN single point with electric field gradients (8 atoms, 3,388 k-points, 800 eV cutoff): 59 s on 16 vCPUs (Intel Xeon).", "r²SCAN single point with electric field gradients (8 atoms, 1,536 k-points, 800 eV cutoff): 61 s on 4 vCPUs (AMD EPYC).", "r²SCAN single point (8 atoms, 810 k-points): 26 s on 4 vCPUs (AMD EPYC).", "Together these used 22 vCPU-minutes."]}}